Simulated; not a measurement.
{"formula": "Mg(XeF2)2(AsF6)2", "space_group": "Pbam", "property": "lattice thermal conductivity", "of": {"temperature_K": 600}, "method": {"name": "the phonons' Boltzmann equation with three-phonon, four-phonon and isotope scattering, and wave-like tunnelling between branches, on forces from r²SCAN+rVV10", "program": "The DFT code, phono3py 4.13 and FourPhonon 1.3, with our own scripts for the force constants", "known_error": "In our tests near 300 K, some in PBEsol, crystals that were too anharmonic for this method or had imaginary modes came out at 0.3 to 4 times the measured value."}, "notes": ["An element's sites are numbered in the order in which the structure lists them.", "Wavevectors q are in the reciprocal axes of the conventional cell.", "The values leave out spin–orbit coupling.", "The remaining notes are on the crystal's structure and ground state.", "The gap of a halide in r²SCAN+rVV10 is typically 25 to 35% too narrow, by our tests.", "With spin–orbit coupling a gap in r²SCAN+rVV10 is usually too narrow, so it needn't be nearer the real one than the gap without."], "caution": "Some of these results are doubtful; see the notes after them.", "structure": {"cell": {"a": 9.13, "b": 13.553, "c": 5.37}, "sites": [["Mg", "2a", 0, 0, 0], ["As", "4h", 0.2328, 0.075, 0.5], ["Xe", "4g", 0.1362, 0.3362, 0], ["F", "4g", -0.0419, 0.2569, 0], ["F", "4g", 0.1731, 0.9198, 0], ["F", "4h", 0.2421, 0.2013, 0.5], ["F", "4h", 0.2945, 0.4494, 0.5], ["F", "8i", 0.0909, 0.0851, 0.2694], ["F", "8i", 0.1388, 0.5657, 0.2681]], "relaxed_in": "r²SCAN+rVV10", "starting_structure": "a measured one from the Crystallography Open Database"}, "values": {"conductivity_W_per_m_K": null}, "ground_state": {"method": "r²SCAN+rVV10", "program": "dft", "energy_above_hull_meV_per_atom": 0, "magnetic_order": "none"}, "notes_on_the_results": {"notes": ["The conductivity isn't settled, since at 600 K the calculated widths of its phonons are on average 31.6% of their frequencies, counting none as over 100%, and we trust this perturbation theory only up to 8%. Without four-phonon scattering, whose calculated rates are unsure once they are so high, the mean width would be 9.7%. The fitted force constants give no imaginary phonon.", "Much of the heat would pass by tunnelling between modes, which this method overestimates in a crystal of weakly bound layers, chains or molecules. The solution itself came to 0.62 W/(m K), as a mean over directions. That and the figures below may be far off, and count as no values. In our tests, crystals that were too anharmonic mostly came out at 0.4 to 0.9 times their measured conductivities, but CuI at 4 times. The force constants were fitted to the forces in 36 randomly displaced supercells, with Born charges found by perturbation theory with r²SCAN.", "By direction, the solution came to 0.69 W/(m K) along a, 0.57 along b and 0.60 along c. The lowest isn't settled, since much of it is tunnelling between modes, which this method overestimates across weakly bound layers or chains. The middle principal value, 0.60, may be too high, since 80% of it is tunnelling between modes, which this method overestimates across weakly bound chains or molecules.", "The heat capacity is 2.45 MJ/(m³ K). In displacements as large as classical thermal motion's, the cubic forces are 22% of the harmonic ones. The strongest bonds set that figure, which says little of a loosely held atom. Over all the modes, most of which carry little heat, the phonons' widths are on average 31.6% of their frequencies, and would be 9.7% without four-phonon scattering. Four-phonon collisions make 48% of the scattering of those that carry the heat.", "Half of the heat is carried by phonons below 102 cm⁻¹, and nine tenths below 539, in a spectrum that reaches 759 and whose widest gap runs from 141 to 199. Half is carried by free paths of over 0.29 nm, in modes that hold 4.4% of the heat capacity. Half is carried by phonons that are faster than 1.2 km/s, and half by those that live longer than 0.26 ps. These medians follow whichever modes still carry the heat, so more scattering can raise them.", "By frequency, in steps of 100 cm⁻¹ from zero, the shares of the heat are 50, 3, 18, 13, 4, 5 and 3%, with 4% above 700. By branch, counted from the lowest at each wavevector, the first 6 carry 9, 11, 10, 2, 3 and 1%, and the other 120 together 65%.", "These are the 8 modes with the largest shares of the heat on this mesh of 105 wavevectors, each with its number of equivalent wavevectors, its frequency, speed and lifetime, and their joint share: branch 3 at q = (1/5, 0, 0), ×2, 24 cm⁻¹, 3.0 km/s, 2.3 ps, 5.6%; branch 2 at q = (0, 0, 1/7), ×2, 16 cm⁻¹, 1.7 km/s, 2.9 ps, 3.2%; branch 2 at q = (1/5, 0, 1/7), ×4, 24 cm⁻¹, 1.6 km/s, 1.4 ps, 1.9%; branch 2 at q = (0, 1/3, 0), ×2, 13 cm⁻¹, 1.6 km/s, 1.9 ps, 1.7%; branch 1 at q = (1/5, 1/3, 0), ×4, 14 cm⁻¹, 1.3 km/s, 1.6 ps, 1.5%; branch 1 at q = (1/5, 1/3, 1/7), ×8, 19 cm⁻¹, 1.2 km/s, 1.0 ps, 1.5%; branch 5 at q = (1/5, 1/3, 0), ×4, 30 cm⁻¹, 2.2 km/s, 0.53 ps, 1.4%; branch 2 at q = (1/5, 0, 0), ×2, 11 cm⁻¹, 1.5 km/s, 1.9 ps, 1.2%. The modes nearest Γ also stand for the longer waves that the mesh misses, so their shares, and those of the lowest frequencies, depend on the mesh. The four-phonon rates are sampled at random, so the lifetime and share of a mode that is scattered mostly that way can be far off.", "It would be 23% higher without four-phonon scattering, the same with one isotope of each element, and the same by relaxation times, which treat every collision as resisting the flow. Tunnelling between modes gives 89% of it, or 0.55 W/(m K), which is left out of the shares of the heat above. In grains of 100 nm, whose walls scatter every phonon, it is 0.62 W/(m K), or 100% as much. That includes 0.55 W/(m K) of tunnelling, which was calculated again with the walls' scattering added to the modes' widths. Of the heat in those grains, tunnelling aside, half is carried below 106 cm⁻¹ and nine tenths below 542, and the lowest three branches carry 29%. Tunnelling isn't calculated again for the mean values without four-phonon scattering and with one isotope of each element, but is held at 0.55 W/(m K).", "By the fitted force constants, the lowest optical mode at Γ is 30 cm⁻¹, moving the atoms mostly along a, with 54% of its kinetic energy on F (17% on F5 and 15% on F3), 30% on As and 12% on Xe; and the lowest mode of the waves that double the cell, at q = (0, 0, 1/2), is 18 cm⁻¹, with 45% of its kinetic energy on F (17% on F1 and 14% on F6), 40% on Xe and 15% on As. Under 40 cm⁻¹ the fit can be off by tens of cm⁻¹, and can hide a weak instability. A mode can be low because its atoms are heavy, so these shares needn't show which atom is held most loosely.", "At 600 K its phonons are strongly damped. Heat then also shifts their frequencies, which is left out, and can change the value by a third or more.", "In its harmonic spectrum, by frozen waves, a mode at Γ or on the zone's boundary is too soft, beside the calculation's noise, to be sure of its frequency or that it's real.", "The remaining notes are on the crystal's structure and ground state.", "The crystal's relaxation moved far from the starting structure.", "Its volume ends 8% smaller and its cell's b ends 11% shorter than in the measured structure from which it began. The calculation leaves out thermal and zero-point expansion.", "The ground state's band edges weren't searched for again with spin–orbit coupling, so its gap with that may be too wide."]}, "run_times": {"this_property": ["Drawing of randomly displaced supercells: 3 s on 4 vCPUs (Intel Xeon).", "r²SCAN+rVV10 single point, 40 runs: from 8 s (126 atoms, 2 k-points) to 54 s (168 atoms, 4 k-points) on 16 vCPUs, summing to 16 min.", "r²SCAN DFPT permittivity and Born charges with their ground state (42 atoms, 16 k-points, further k-points of its own for the field's response): 59 s on 16 vCPUs (AMD EPYC).", "phono3py and FourPhonon, phonon Boltzmann transport with three-phonon scattering and randomly sampled four-phonon processes, after a fit of force constants to given forces (42 atoms, 105 three-phonon q-points): 8.4 min on 16 vCPUs (AMD EPYC).", "Together these used 6.8 vCPU-hours."]}}